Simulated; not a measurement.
{"formula": "YFeW2O8", "space_group": "P-1", "property": "electronic permittivity and Born charges", "method": {"name": "HSE06 perturbation theory, with the ions held, on the structure from r²SCAN+U (U = 2.5 eV on Fe and 3 eV on W), in its magnetic order", "program": "dft", "known_error": "In our tests of HSE06 on 15 magnetic insulators, beside four in which it gave no value or didn't finish, the electronic permittivity was typically 6% from the measured one, and no crystal's mean error was much over 10%, except in two compounds of Eu, whose values were 20 and 51% too high, but no tested crystal had a moment on a 4d or 5d metal."}, "notes": ["The indices and the reflectance, at normal incidence, hold well below the gap and above the vibrations, and the polarisability is by Clausius and Mossotti's relation. A single permittivity is a mean over directions, and the single index and the reflectance follow from the mean electronic permittivity. The principal indices are listed lowest first, and the birefringence is their spread.", "Tensors have x along a and y in the plane of a and b, and a Born tensor is that of the atom at its site's listed position, with a row for each direction of the field. An element's sites are numbered in the structure's order.", "The structure's stability wasn't tested in HSE06.", "The values leave out spin–orbit coupling.", "The remaining notes are on the crystal's structure and ground state.", "The gap in r²SCAN+U may be too narrow, but a U on Mo or W can also open a gap in a crystal that is really a metal.", "The magnetic orders were compared without spin–orbit coupling, which is strong on W, and can change which is lowest.", "r²SCAN+U can choose the wrong magnetic order, or give one to a crystal that really has none."], "caution": "Some of these results are doubtful; see the notes after them.", "values": {"electronic_permittivity": 4.94, "refractive_index": 2.22, "principal_refractive_indices": [2.123, 2.211, 2.327], "birefringence": 0.205, "reflectance_below_the_gap": 0.144, "electronic_polarisability_Å3_per_formula_unit": 19.5, "electronic_permittivity_tensor": [[5.18, 0.02, -0.27], [0.02, 4.54, 0.12], [-0.27, 0.12, 5.1]], "born_charges_e": [{"site": "Y", "mean": 4.39, "tensor": [[4.06, 0.12, -0.07], [-0.02, 3.95, 0], [-0.08, -0.2, 5.17]]}, {"site": "Fe", "mean": 2.77, "tensor": [[2.85, -0.15, -0.32], [0.01, 2.23, 0.14], [-0.27, -0.03, 3.24]]}, {"site": "W1", "mean": 5.42, "tensor": [[5.89, 0.06, -0.58], [0.03, 5.23, 0.02], [-0.55, 0.14, 5.14]]}, {"site": "W2", "mean": 6.22, "tensor": [[7.25, -0.17, -0.61], [-0.21, 5.64, 0.28], [-0.25, 0.07, 5.78]]}, {"site": "O1", "mean": -2.3, "tensor": [[-2.82, -0.87, -0.6], [-0.58, -2.03, 0.05], [-0.35, 0.29, -2.06]]}, {"site": "O2", "mean": -2.48, "tensor": [[-3.27, -0.77, -0.94], [-0.64, -1.94, 0.33], [-1.05, 0.43, -2.21]]}, {"site": "O3", "mean": -2.34, "tensor": [[-1.85, 0.41, 1.15], [0.55, -2.19, -1.44], [1.03, -1.34, -2.97]]}, {"site": "O4", "mean": -2.35, "tensor": [[-1.9, 0.64, 1.27], [0.3, -2.51, -1.32], [0.8, -1.07, -2.65]]}, {"site": "O5", "mean": -2.17, "tensor": [[-1.8, -0.48, 1.17], [-0.53, -2.09, 1.25], [1.11, 1.19, -2.63]]}, {"site": "O6", "mean": -2.43, "tensor": [[-2.0, -0.34, 1.06], [-0.28, -2.48, 1.33], [0.79, 1.24, -2.8]]}, {"site": "O7", "mean": -2.42, "tensor": [[-3.31, 0.43, -0.96], [0.59, -1.95, -0.37], [-0.54, -0.5, -2.01]]}, {"site": "O8", "mean": -2.32, "tensor": [[-3.1, 1.1, -0.58], [0.8, -1.86, -0.29], [-0.65, -0.23, -2.02]]}]}, "structure": {"cell": {"a": 5.047, "b": 5.713, "c": 10.049, "alpha": 90.96, "beta": 84.73, "gamma": 88.66}, "sites": [["Y", "2i", 0.229, 0.2067, 0.2613], ["Fe", "2i", 0.2507, 0.2018, 0.7348], ["W", "2i", 0.2456, 0.6812, 0.4898], ["W", "2i", 0.2497, 0.6807, 0.0063], ["O", "2i", 0.0237, 0.4429, 0.6217], ["O", "2i", 0.0447, 0.3905, 0.0951], ["O", "2i", 0.0811, 0.8706, 0.1331], ["O", "2i", 0.1275, 0.9134, 0.6157], ["O", "2i", 0.3998, 0.8778, 0.8884], ["O", "2i", 0.3913, 0.8725, 0.3526], ["O", "2i", 0.4548, 0.3865, 0.4036], ["O", "2i", 0.4667, 0.4089, 0.891]], "relaxed_in": "r²SCAN+U (U = 2.5 eV on Fe and 3 eV on W)", "starting_structure": "a calculated one from the Materials Project"}, "ground_state": {"method": "r²SCAN+U", "program": "dft", "energy_above_hull_meV_per_atom": 32, "magnetic_order": "antiferromagnetic"}, "notes_on_the_results": {"notes": ["Where the gap without exact exchange is narrow or closed, as it is here, HSE06's electronic permittivity can be far off.", "The remaining notes are on the crystal's structure and ground state.", "A U works against bonds between atoms of Mo or W, and favours moments in their place. In this crystal, atoms of Mo or W have moments, and their polyhedra share edges or faces. Not all such neighbours really bond. But if these do, their moments, their couplings and the gap may be false, and a form with shorter bonds may be more stable. An oxide may also seem much more stable than it is: of 36 with such moments, the U lowered the energy above the hull in 28, and by over 100 meV per atom in 11."]}, "run_times": {"this_property": ["HSE06 single point (48 atoms, 16 k-points, spin-polarised): 86 min on 16 vCPUs (AMD EPYC).", "HSE06 DFPT permittivity and Born charges with their ground state (48 atoms, 16 k-points, further k-points of its own for the field's response, spin-polarised): 41 min on 32 vCPUs (AMD EPYC).", "Together these used 45 vCPU-hours."]}}